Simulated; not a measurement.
{"formula": "MgHgS2", "space_group": "Pna2_1", "property": "orbital make-up of the electronic states", "method": {"name": "r²SCAN, with Löwdin's projections of the states", "program": "our DFT code", "known_error": "In our tests on 61 crystals, our DFT code and VASP agreed within 0.05 eV on a centre and 1 point on a share nine times in ten, but another choice of orbitals often changes a share by 10 to 60% of itself, and typically moves a centre by 0.1 eV, or by 0.3 for an early metal's d and 0.7 for a metal's p."}, "notes": ["Our DFT code projects the states on free atoms' orbitals, made orthogonal by Löwdin's method, and our own script averages over energy, so counts and shares are approximate.", "A shell's centre is the mean energy of the middle 80% of its filled states, over all its element's atoms, and its marks are the means around their 10% and 90% points. Its count includes its share of the bonds, so a formally empty shell has one too.", "Energies are from the valence-band top, and states are counted down to −17 eV. A shell may have gaps between its marks, so its centre is a mean and needn't be a level. Weight in a distant band can pull a mark far out, and the centre too.", "The shares of the highest filled and the lowest empty state are means over any states that are degenerate with them. Those within 0.3 eV can differ, since a flatter band nearby can outweigh that state.", "These states are calculated without spin–orbit coupling, which would split Hg 5d.", "The remaining notes are on the crystal's structure and ground state.", "The gap in r²SCAN is typically 20 to 30% too narrow, by our tests."], "caution": "Some of these results are doubtful; see the notes after them.", "structure": {"cell": {"a": 7.107, "b": 8.167, "c": 6.687}, "sites": [["Mg", "4a", 0.0837, 0.1247, 0], ["Hg", "4a", 0.0874, 0.624, 0.0017], ["S", "4a", 0.0745, 0.1175, 0.3661], ["S", "4a", 0.0894, 0.6334, 0.3859]], "relaxed_in": "r²SCAN", "starting_structure": "a calculated one from the Alexandria database"}, "values": {"filled_shells": {"Hg 5d": {"electrons_per_atom": 10.0, "centre_eV": -5.83, "lower_mark_eV": -6.2, "upper_mark_eV": -4.2}, "S 3p": {"electrons_per_atom": 5.3, "centre_eV": -1.87, "lower_mark_eV": -4.7, "upper_mark_eV": -0.5}}, "shares_within_0.3_eV_of_the_valence_band_top_percent": {"S 3p": 88, "Hg 5d": 9, "the rest": 3}, "shares_within_0.3_eV_of_the_conduction_band_bottom_percent": {"S 3p": 19, "the rest": 81}, "shares_of_the_highest_filled_state_percent": {"S 3p": 89, "Hg 5d": 9, "the rest": 2}, "shares_of_the_lowest_empty_state_percent": {"S 3p": 13, "the rest": 87}}, "ground_state": {"method": "r²SCAN", "program": "our DFT code", "energy_above_hull_meV_per_atom": 35, "magnetic_order": "none"}, "notes_on_the_results": {"notes": ["The rest of the states lies in shells that aren't named, such as most elements' outer s, or in no orbital, as between the atoms. At the conduction-band bottom it is so large that the named shells are a poor description. Most metals' empty p shells aren't projected on, so their neighbours' counts and shares take in part of that weight."]}, "run_times": {"this_property": ["Our DFT code, r²SCAN single point with density of states (16 atoms, 48 k-points, 504-point k-mesh for the density of states): 50 s on 16 vCPUs (AMD EPYC)."]}}